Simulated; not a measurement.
{"formula": "Mg2Ge", "space_group": "Fm-3m", "property": "barrier to an atom's migration", "of": {"atom": "Ge", "mechanism": "interstitial", "path": "the easiest"}, "method": {"name": "HSE06 in a supercell, on paths from nudged elastic bands in the learned potential PET-MAD", "program": "The DFT code, with UPET 0.3.1 and ASE 3.30 for the paths", "known_error": "In our tests on 21 barriers of charged defects in insulators, nearly all of them vacancies, HSE06 missed the measured one by 0.16 eV on average and was too low in 17, where r²SCAN missed by 0.13 eV; none of those defects was neutral."}, "notes": ["The barrier is the least energy, above the lowest form of one isolated interstitial, at which the hops that were found join into an endless path. The energy to make the interstitial, its binding to other defects, and zero-point motion are left out.", "The supercell has 48 atoms and repeats every 11.0 Å, with the crystal's lattice held. The supercell is neutral, but its interstitial may pass charge to the crystal's bands, and a real one may be charged. The lattice is r²SCAN's, and HSE06's own could give another barrier.", "The potential's own values, the hops' lengths and the size corrections come from structures that the learned potential PET-MAD relaxed and DFT didn't. The potential was trained on r²SCAN.", "Each energy has its own size correction, for the strain between the defect and its periodic copies, which the potential finds in a cell of 192 atoms.", "HSE06 samples the supercell's whole zone with a mesh of 8 k-points.", "The atoms may move in turn, so at the saddle the one that moves farthest needn't be in the bottleneck.", "For such a defect a potential can be much farther from DFT than for a simple ion in a salt.", "The search follows a limited number of forms and hops, and can miss a lower path.", "Fixed settings of the search for hops, unless a run says otherwise: BFGS relaxes the defect's forms to 0.015 eV/Å or for 150 steps, whichever comes first. A band starts with 5 to 9 images between its ends, and has springs of 1 eV/Å² and the improved tangent. FIRE moves it to 0.3 eV/Å or for 25 steps, and then, with its top image climbing and looser limits for the others, to 0.04 eV/Å or for 80 steps. A band that passes a resting place is split there. A top image that hasn't settled is then moved on its own, by BFGS. A hop is given up if its ends relax to other places, if over 0.12 eV/Å is left on its top image, or if an atom jumps over 2.2 Å between images. In a larger cell BFGS relaxes each form and saddle to 0.01 eV/Å or for 110 steps, with a saddle kept from moving along its band. Any band still running 120 minutes into the search is stopped, and so is any relaxation at 180 minutes.", "Fixed settings of DFT's correction of a hop: it takes up to 10 quasi-Newton steps, which start from the potential's force constants and move no atom over 0.2 Å. They end once the next is predicted to change the energy by under 0.02 eV, or 0.06 after the last that is allowed, and that change is added. A saddle whose first forces reach 0.15 eV/Å (rms) is also tested by a step off it, if any step is left. HSE06 takes its own such steps after the semilocal functional's, from that one's geometry and force constants wherever it has settled the cell."], "caution": "Some of these results are doubtful; see the notes after them.", "structure": {"cell": {"a": 6.367}, "sites": [["Mg", "8c", 0.25, 0.25, 0.25], ["Ge", "4a", 0, 0, 0]], "relaxed_in": "r²SCAN", "starting_structure": "a measured one from the Crystallography Open Database"}, "values": {"barrier_eV": 1.43, "path_crosses_the_crystal": "in all three directions", "hops_calculated_in_DFT": [{"between": "two like interstitial sites", "atoms_move_by_Å": [3.39, 2.99], "saddle_above_the_lowest_form_eV": 1.43}, {"between": "two like interstitial sites", "atoms_move_by_Å": [3.14, 2.99], "saddle_above_the_lowest_form_eV": 1.43}, {"between": "two like interstitial sites", "length_Å": 4.5, "direction": "along ⟨110⟩", "saddle_above_the_lowest_form_eV": 1.43}], "neighbours_of_the_atom_that_moves_farthest": {"at_the_limiting_saddle": "1 Ge at 2.32 Å and 4 Mg at 2.51 to 2.69 Å", "nearest_other_atom_there": "Ge at 3.30 Å", "nearest_Ge_when_it_is_on_its_lattice_site": "12 at 4.50 Å"}, "size_correction_in_the_barrier_eV": 0.11, "by_the_learned_potential_alone": {"barrier_eV": 1.35, "energies_along_the_limiting_hop_without_size_correction_eV": [0.0, 0.23, 0.97, 1.24, 1.12, 1.24, 0.79, 0.06, 0.0], "limiting_hop_bows_by_Å": 0.8}}, "ground_state": {"method": "r²SCAN", "program": "dft", "energy_above_hull_meV_per_atom": 0, "magnetic_order": "none"}, "notes_on_the_results": {"notes": ["As the potential relaxes it, without DFT, the interstitial is at (0.00, 0.01, 0.48), with 8 Mg at 2.73 to 2.99 Å and 5 Ge at 2.92 to 3.38 Å.", "As the potential relaxes it, the interstitial has equivalent places 0.5 Å apart, which the search counts as one. No saddle was sought for the step between them, so if the path needs that step, the barrier may be higher.", "In the potential, and before any correction for the cell's size, the limiting hop has a resting place on the way, 0.13 eV below the saddle.", "For comparison, r²SCAN by the DFT code puts the limiting saddle 1.31 eV above the same form of the interstitial, with the same correction for the cell's size, where HSE06 has 1.43.", "With the interstitial at rest the supercell has a filled level that doesn't lie clearly below the crystal's conduction band, so the interstitial itself may be charged. A band's carriers are described poorly by so few k-points, which can shift the barrier.", "The interstitial and the saddle were both started with a spin, and ended with none.", "On the interstitial and the saddle as r²SCAN had relaxed them, HSE06 found forces of 0.04 and 0.05 eV/Å (rms), so small that the gain from relaxing was only estimated.", "In the supercell the potential has 1.23 eV for the saddle that limits its own easiest path, and on the same structures, with no atom moved, a second potential, PET-OMat, has 1.44 eV.", "The remaining notes are on the crystal's structure and ground state.", "In r²SCAN, a gap as narrow as this crystal's is often half the real one, or less."]}, "run_times": {"this_property": ["HSE06 single point (3 atoms, 5×5×5 k-mesh): 6 s on 16 vCPUs (AMD EPYC).", "r²SCAN single point (3 atoms, 5×5×5 k-mesh): 4 s on 4 vCPUs (AMD EPYC).", "r²SCAN single point, 8 runs (49 atoms, 2×2×2 k-mesh, spin-polarised): 28 s to 2.0 min each on 16 vCPUs (AMD EPYC), summing to 7.0 min.", "The learned potential PET-MAD, relaxations and nudged elastic bands for an interstitial's hops (49 atoms, at least 3 paths, minima and saddles relaxed again with 193 atoms): 80 s on 16 vCPUs (Intel Xeon).", "The learned potential PET-MAD, finite-difference Hessian to precondition DFT's steps, 4 runs (49 atoms): 21 to 37 s each on 4 vCPUs, summing to 1.8 min.", "HSE06 single point, 4 runs (49 atoms, 2×2×2 k-mesh, spin-polarised): 17 to 22 min each on 32 vCPUs (AMD EPYC), summing to 77 min.", "Together these used 43 vCPU-hours."]}}